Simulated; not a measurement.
{"formula": "EuYbSi4N7", "space_group": "P6_3mc", "property": "infrared spectrum", "method": {"name": "PBEsol+U (U = 8.8 eV on Eu and 5.4 eV on Yb), from the harmonic vibrations at Γ and the Born charges", "program": "our DFT code", "known_error": "In our tests of r²SCAN on 200 measured infrared and Raman lines of 41 crystals, half of the frequencies were within 1.6% and nine in ten within 7%, soft ones worst, but no intensity was compared with a measurement; none of those tests was on a magnet or was in PBEsol+U."}, "notes": ["By symmetry, the optical modes are 13E2, seen in Raman spectra alone; 9A1 + 12E1, seen in both Raman and infrared spectra; and 3A2 + 10B1 + 3B2, seen in neither.", "Only a few kinds of bond are examined in naming a mode's motion, so it may also stretch others.", "The magnetic order has less symmetry than the atoms, and the modes are averaged over its domains, so any splitting that it causes is left out.", "The lines are at their harmonic, transverse frequencies, and a negative one is imaginary. Stability away from Γ wasn't calculated. Intensities are areas, averaged over directions and for a mole of the formula as it's written. A relative one has the largest as 100, and is null where symmetry forbids the line. Brackets give the direction of the field that is absorbed. Only the main shares of the kinetic energy are given.", "HSE06, or a U, can also open a gap in a crystal that is really a metal, and an insulator's response then doesn't apply to it.", "The values leave out spin–orbit coupling.", "The remaining notes are on the crystal's structure and ground state.", "r²SCAN can make the volume of a compound of divalent Eu 5% too small. r²SCAN binds trivalent Yb too weakly, by about 0.6 eV for each Yb atom beyond its usual error, and divalent YbCl₂ by 0.4, in our tests against measurement. It also puts Yb's filled 4f levels too high, which narrows the gap of a compound of divalent Yb or closes it.", "r²SCAN can give a metal moments that are too large, or that the real one lacks, and can choose the wrong order."], "caution": "The crystal's structure or ground state is in some doubt; see the notes after the results.", "structure": {"cell": {"a": 5.978, "c": 9.774}, "sites": [["Eu", "2b", "1/3", "2/3", 0], ["Yb", "2b", "1/3", "2/3", 0.3654], ["Si", "2a", 0, 0, 0.44], ["Si", "6c", 0.1735, 0.8265, 0.6742], ["N", "2a", 0, 0, 0.2497], ["N", "6c", 0.1534, 0.8466, 0.5008], ["N", "6c", 0.4897, 0.5103, 0.7257]], "relaxed_in": "r²SCAN", "starting_structure": "a measured one from the Crystallography Open Database"}, "values": {"infrared_active_lines": 21, "strongest_line_cm-1": null, "as_calculated_for_the_unstable_structure": {"strongest_line_cm-1": 796, "its_intensity_km_per_mol": 3636, "total_intensity_km_per_mol": 16388, "highest_polar_longitudinal_frequency_cm-1": 1038, "lines": [{"frequency_cm-1": -83, "symmetry": "B2", "relative_intensity": null, "raman_active": false, "kinetic_energy": "N 86%"}, {"frequency_cm-1": 55, "symmetry": "A2", "relative_intensity": null, "raman_active": false, "kinetic_energy": "N 87%"}, {"frequency_cm-1": 62, "symmetry": "E2", "relative_intensity": null, "raman_active": true, "kinetic_energy": "Eu 96%"}, {"frequency_cm-1": 77, "symmetry": "E1 (⊥ c)", "relative_intensity": 6, "raman_active": true, "kinetic_energy": "Eu 70%"}, {"frequency_cm-1": 82, "symmetry": "B1", "relative_intensity": null, "raman_active": false, "kinetic_energy": "Eu 92%"}, {"frequency_cm-1": 85, "symmetry": "A1 (∥ c)", "relative_intensity": 3, "raman_active": true, "kinetic_energy": "Eu 71%"}, {"frequency_cm-1": 104, "symmetry": "E2", "relative_intensity": null, "raman_active": true, "kinetic_energy": "Yb 73%, N 17%"}, {"frequency_cm-1": 154, "symmetry": "B1", "relative_intensity": null, "raman_active": false, "kinetic_energy": "Yb 89%"}, {"frequency_cm-1": 158, "symmetry": "E2", "relative_intensity": null, "raman_active": true, "kinetic_energy": "N 44%, Si 40%"}, {"frequency_cm-1": 163, "symmetry": "E1 (⊥ c)", "relative_intensity": 8, "raman_active": true, "kinetic_energy": "Yb 41%, N 33%, Si 26%"}, {"frequency_cm-1": 190, "symmetry": "A1 (∥ c)", "relative_intensity": 7, "raman_active": true, "kinetic_energy": "Yb 57%, Si 23%, N 21%"}, {"frequency_cm-1": 193, "symmetry": "E1 (⊥ c)", "relative_intensity": 3, "raman_active": true, "kinetic_energy": "N 79%"}, {"frequency_cm-1": 237, "symmetry": "E2", "relative_intensity": null, "raman_active": true, "kinetic_energy": "N 79%"}, {"frequency_cm-1": 271, "symmetry": "E2", "relative_intensity": null, "raman_active": true, "kinetic_energy": "Si 70%, N 28%"}, {"frequency_cm-1": 290, "symmetry": "B1", "relative_intensity": null, "raman_active": false, "kinetic_energy": "Si 51%, N 49%"}, {"frequency_cm-1": 316, "symmetry": "A2", "relative_intensity": null, "raman_active": false, "kinetic_energy": "Si 59%, N 41%"}, {"frequency_cm-1": 317, "symmetry": "B2", "relative_intensity": null, "raman_active": false, "kinetic_energy": "Si 58%, N 42%"}, {"frequency_cm-1": 329, "symmetry": "E1 (⊥ c)", "relative_intensity": 15, "raman_active": true, "kinetic_energy": "Si 76%, N 24%"}, {"frequency_cm-1": 368, "symmetry": "E2", "relative_intensity": null, "raman_active": true, "kinetic_energy": "N 61%, Si 38%"}, {"frequency_cm-1": 376, "symmetry": "E1 (⊥ c)", "relative_intensity": 34, "raman_active": true, "kinetic_energy": "N 66%, Si 33%"}, {"frequency_cm-1": 408, "symmetry": "B1", "relative_intensity": null, "raman_active": false, "kinetic_energy": "Si 77%, N 22%"}, {"frequency_cm-1": 415, "symmetry": "A1 (∥ c)", "relative_intensity": 23, "raman_active": true, "kinetic_energy": "N 69%, Si 30%"}, {"frequency_cm-1": 426, "symmetry": "E1 (⊥ c)", "relative_intensity": 0, "raman_active": true, "kinetic_energy": "Si 53%, N 47%"}, {"frequency_cm-1": 444, "symmetry": "E2", "relative_intensity": null, "raman_active": true, "kinetic_energy": "Si 51%, N 46%"}, {"frequency_cm-1": 494, "symmetry": "E1 (⊥ c)", "relative_intensity": 2, "raman_active": true, "kinetic_energy": "N 56%, Si 42%"}, {"frequency_cm-1": 497, "symmetry": "B1", "relative_intensity": null, "raman_active": false, "kinetic_energy": "N 79%, Si 21%"}, {"frequency_cm-1": 504, "symmetry": "E2", "relative_intensity": null, "raman_active": true, "kinetic_energy": "N 60%, Si 39%"}, {"frequency_cm-1": 554, "symmetry": "E2", "relative_intensity": null, "raman_active": true, "kinetic_energy": "N 91%", "motion": "stretches Si–N"}, {"frequency_cm-1": 559, "symmetry": "A1 (∥ c)", "relative_intensity": 4, "raman_active": true, "kinetic_energy": "Si 72%, N 27%"}, {"frequency_cm-1": 577, "symmetry": "E1 (⊥ c)", "relative_intensity": 35, "raman_active": true, "kinetic_energy": "N 87%", "motion": "stretches Si–N"}, {"frequency_cm-1": 590, "symmetry": "A1 (∥ c)", "relative_intensity": 0, "raman_active": true, "kinetic_energy": "Si 84%, N 16%"}, {"frequency_cm-1": 633, "symmetry": "B1", "relative_intensity": null, "raman_active": false, "kinetic_energy": "Si 81%, N 19%"}, {"frequency_cm-1": 675, "symmetry": "A1 (∥ c)", "relative_intensity": 35, "raman_active": true, "kinetic_energy": "N 84%, Si 16%", "motion": "stretches Si–N"}, {"frequency_cm-1": 702, "symmetry": "B1", "relative_intensity": null, "raman_active": false, "kinetic_energy": "N 86%", "motion": "stretches Si–N"}, {"frequency_cm-1": 739, "symmetry": "E1 (⊥ c)", "relative_intensity": 6, "raman_active": true, "kinetic_energy": "N 74%, Si 26%", "motion": "stretches Si–N"}, {"frequency_cm-1": 751, "symmetry": "E2", "relative_intensity": null, "raman_active": true, "kinetic_energy": "N 65%, Si 35%", "motion": "stretches Si–N"}, {"frequency_cm-1": 785, "symmetry": "A1 (∥ c)", "relative_intensity": 38, "raman_active": true, "kinetic_energy": "N 74%, Si 25%", "motion": "stretches Si–N"}, {"frequency_cm-1": 791, "symmetry": "B1", "relative_intensity": null, "raman_active": false, "kinetic_energy": "N 90%", "motion": "stretches Si–N"}, {"frequency_cm-1": 796, "symmetry": "E1 (⊥ c)", "relative_intensity": 100, "raman_active": true, "kinetic_energy": "N 51%, Si 49%", "motion": "stretches Si–N"}, {"frequency_cm-1": 801, "symmetry": "E2", "relative_intensity": null, "raman_active": true, "kinetic_energy": "N 52%, Si 48%", "motion": "stretches Si–N"}, {"frequency_cm-1": 803, "symmetry": "A1 (∥ c)", "relative_intensity": 0, "raman_active": true, "kinetic_energy": "N 94%", "motion": "stretches Si–N"}, {"frequency_cm-1": 862, "symmetry": "B2", "relative_intensity": null, "raman_active": false, "kinetic_energy": "N 72%, Si 28%", "motion": "stretches Si–N"}, {"frequency_cm-1": 863, "symmetry": "A2", "relative_intensity": null, "raman_active": false, "kinetic_energy": "N 72%, Si 28%", "motion": "stretches Si–N"}, {"frequency_cm-1": 874, "symmetry": "B1", "relative_intensity": null, "raman_active": false, "kinetic_energy": "N 80%, Si 20%", "motion": "stretches Si–N"}, {"frequency_cm-1": 889, "symmetry": "E2", "relative_intensity": null, "raman_active": true, "kinetic_energy": "N 77%, Si 23%", "motion": "stretches Si–N"}, {"frequency_cm-1": 902, "symmetry": "E1 (⊥ c)", "relative_intensity": 75, "raman_active": true, "kinetic_energy": "N 78%, Si 21%", "motion": "stretches Si–N"}, {"frequency_cm-1": 942, "symmetry": "E2", "relative_intensity": null, "raman_active": true, "kinetic_energy": "N 78%, Si 22%", "motion": "stretches Si–N"}, {"frequency_cm-1": 944, "symmetry": "E1 (⊥ c)", "relative_intensity": 19, "raman_active": true, "kinetic_energy": "N 76%, Si 24%", "motion": "stretches Si–N"}, {"frequency_cm-1": 969, "symmetry": "A1 (∥ c)", "relative_intensity": 37, "raman_active": true, "kinetic_energy": "N 86%", "motion": "stretches Si–N"}, {"frequency_cm-1": 1029, "symmetry": "B1", "relative_intensity": null, "raman_active": false, "kinetic_energy": "N 76%, Si 24%", "motion": "stretches Si–N"}]}}, "ground_state": {"method": "r²SCAN", "program": "our DFT code", "energy_above_hull_meV_per_atom": 0, "magnetic_order": "antiferromagnetic", "kind_of_order_is_decided_in_this_method": false}, "notes_on_the_results": {"notes": ["In r²SCAN the gap is under 0.3 eV, so the crystal was relaxed again in PBEsol+U, with a U of 8.8 eV on Eu and 5.4 eV on Yb. These results are for that crystal, and the structure that is given is the one from which it began. The new cell is 0.6% smaller, and its gap on the k-mesh is 0.92 eV.", "No line or strength counts as a value, since the structure is unstable.", "The Born charges, as means over directions and each element's atoms, are 2.70 for Eu, 3.94 for Yb, 3.22 for Si and −2.79 for N. A line's dipole needn't follow from the mean Born charges, since their principal values run from −3.25 to −2.14 for N.", "An imaginary frequency means that in PBEsol+U the crystal would distort along that vibration. Moving the atoms along the vibration at 83i cm⁻¹ would lower the space group to P31c.", "The crystal has no gap in r²SCAN, and a separate run found one of 2.32 eV in HSE06. With divalent europium this gap depends on the code: VASP's is usually about 0.3 eV narrower than our DFT code's.", "The remaining notes are on the crystal's structure and ground state.", "The magnetic order is undecided, since the lowest states are too close to rank with confidence.", "Its orbitals stay ordered only under a strain of 1.5%, more than they cause, so that was kept, and its energy is a little above its minimum.", "A distortion to a lower symmetry shifts atoms by up to 0.01 Å, which is averaged out in the structure that is given.", "The ground state's Fermi level lies about 0.1 eV below a gap of about 1.8 eV, with 2 holes between them for every 26 atoms. r²SCAN puts europium's filled 4f states too high, which often closes a gap. In that functional the crystal's electrons nearly fill whole bands, so the real one may well be a semiconductor.", "A further run with spin–orbit coupling ended with markedly other moments than the ground state's, which may or may not be the coupling's doing."]}, "run_times": {"this_property": ["Our DFT code, PBEsol+U single point, 2 runs (26 atoms, 36 k-points, spin-polarised): 43 s to 2.1 min each on 4 vCPUs (AMD EPYC).", "Our DFT code, PBEsol+U single point (26 atoms, 128 k-points, spin-polarised): 60 s on 16 vCPUs (AMD EPYC).", "Our DFT code, PBEsol+U search for the lowest filling of the orbitals (26 atoms, 9 k-points, spin-polarised, light settings): 2.2 min on 4 vCPUs (AMD EPYC).", "Our DFT code, PBEsol+U relaxation, 2 runs (26 atoms, spin-polarised): 2.2 min (144 k-points, 2 steps) and 4.1 min (60 k-points, 10 steps) on 16 vCPUs (AMD EPYC).", "Our DFT code, PBEsol+U single point with band energies, 2 runs (26 atoms, 144 k-points, spin-polarised): 55 s (bands at 44 k-points) and 92 s (bands at 125 k-points) on 16 vCPUs (AMD EPYC).", "Our DFT code, PBEsol+U DFPT Γ-point phonons, permittivity and Born charges with their ground state (26 atoms, 96 k-points, 384-point k-mesh for the field's response in a reduced basis, spin-polarised): 2.3 h on 32 vCPUs (Intel Xeon).", "Together these used 78 vCPU-hours."]}}